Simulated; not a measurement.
{"formula": "La3Ni8Ag", "space_group": "R3m", "property": "Bader charges", "method": {"name": "r²SCAN, with Bader's analysis of the density", "program": "our DFT code", "known_error": "In our tests on over 100 crystals, our DFT code's and VASP's mean charges of an element differed by 0.01 e in the median, and by about 0.3 e at most, in perchlorates, where our DFT code's match a calculation with all the electrons."}, "notes": ["Sites are numbered by element in the order of the structure's list, and are given only where an element's atoms differ by 0.05 e or more.", "A Bader charge is not an oxidation state: in a salt it's usually smaller, and in an alloy it also counts how the atoms share the space.", "Our own script averages the atoms' charges, and gives any maximum of the density on a bond between two like atoms of a non-metal or metalloid to those atoms.", "Electrons between the atoms, as in an electride, count as an atom's unless the density has a maximum there."], "structure": {"cell": {"a": 5.056, "c": 25.102}, "sites": [["La", "3a", 0, 0, 0], ["La", "3a", 0, 0, 0.1283], ["La", "3a", 0, 0, 0.5136], ["Ni", "3a", 0, 0, 0.3175], ["Ni", "3a", 0, 0, 0.8186], ["Ni", "9b", 0.1686, 0.8314, 0.3997], ["Ni", "9b", 0.1676, 0.8324, 0.903], ["Ag", "3a", 0, 0, 0.6339]], "relaxed_in": "r²SCAN", "starting_structure": "a calculated one from the Alexandria database"}, "values": {"mean_charges_e": {"La": 1.21, "Ni": -0.42, "Ag": -0.27}, "charges_of_unlike_sites_e": {"La1": 1.29, "La2": 1.16, "La3": 1.19, "Ni1": -0.31, "Ni2": -0.52, "Ni3": -0.44, "Ni4": -0.4}, "mean_basin_volumes_Å3": {"La": 18.9, "Ni": 13.8, "Ag": 17.8}}, "ground_state": {"method": "r²SCAN", "program": "our DFT code", "energy_above_hull_meV_per_atom": 40, "magnetic_order": "none"}, "run_times": {"this_property": ["Our DFT code, r²SCAN single point with Bader charges (12 atoms, 500 k-points): 2.1 min on 4 vCPUs (Intel Xeon)."]}}